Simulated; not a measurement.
{"formula": "Zr3CuZn3", "space_group": "Imm2", "property": "plasma frequency and Fermi velocity", "method": {"name": "r²SCAN", "program": "The DFT code and BoltzTraP2 26.3.1", "known_error": "In our tests on 28 metals, its plasma frequencies missed the measured ones by 13% in the median and were mostly too high, most of all in the magnets Fe and FeSn, at 1.7 and 2.6 times the measured."}, "notes": ["BoltzTraP2 interpolated the bands from 777 irreducible k-points. The sums over the Fermi surface are at 300 K, without spin–orbit coupling. The plasma frequency is Drude's, unscreened. All electrons are taken to have one mean free path λ, which isn't calculated. Correlations that make electrons heavier are left out.", "These are the figures of the magnetic order that is given, and can change much with that order."], "caution": "The crystal's structure or ground state is in some doubt; see the notes after the results.", "structure": {"cell": {"a": 3.244, "b": 4.208, "c": 18.181}, "sites": [["Zr", "2a", 0, 0, 0], ["Zr", "2a", 0, 0, 0.3955], ["Zr", "2b", 0, 0.5, 0.1922], ["Cu", "2b", 0, 0.5, 0.629], ["Zn", "2a", 0, 0, 0.5564], ["Zn", "2a", 0, 0, 0.836], ["Zn", "2b", 0, 0.5, 0.7616]], "relaxed_in": "r²SCAN", "starting_structure": "a calculated one from the Alexandria database"}, "values": {"plasma_frequency_eV": 3.23, "rms_fermi_velocity_1e5_m_per_s": 3.43, "resistivity_times_mean_free_path_1e-16_ohm_m2": 17.1, "lowest_plasma_frequency_eV": 1.96, "highest_plasma_frequency_eV": 4.23, "resistivity_times_mean_free_path_along_best_axis_1e-16_ohm_m2": 10.3, "resistivity_times_mean_free_path_along_worst_axis_1e-16_ohm_m2": 42.6, "spin_polarisation_of_current_percent": 19}, "ground_state": {"method": "r²SCAN", "program": "dft", "energy_above_hull_meV_per_atom": 65, "magnetic_order": "ferromagnetic"}, "notes_on_the_results": {"notes": ["The plasma frequency is 4.23 eV along a, 3.10 along b and 1.96 along c, with a root mean square of 3.23.", "The resistivity times λ is 10.3 × 10⁻¹⁶ Ω m² along a, 18.1 along b and 42.6 along c, with a harmonic mean of 17.1.", "The mean plasma frequency is 2.50 eV for the majority spin and 2.05 eV for the minority spin, which add in squares. In these sums the two spins have 0.27 and 0.34 states per eV and atom, with root-mean-square velocities of 3.99 and 2.91 × 10⁵ m/s. With one relaxation time, the current's spin polarisation is 19%, in favour of the majority spin.", "The remaining notes are on the crystal's structure and ground state.", "DFT often gives a metal weak moments that the real one lacks, so this one's may not be real."]}, "run_times": {"this_property": ["r²SCAN single point with band energies, 5 runs (7 atoms, 675 k-points, spin-polarised): from 21 s (bands at 120 k-points) to 44 s (bands at 320 k-points) on 16 vCPUs (AMD EPYC), summing to 2.7 min.", "BoltzTraP2, band interpolation and Boltzmann transport, 3 runs (7 atoms, 12 bands): from 4 s (120 irreducible k-points) to 9 s (777 irreducible k-points) on 4 vCPUs, summing to 17 s.", "Together these used 45 vCPU-minutes."]}}